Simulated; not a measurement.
{"material": "amorphous Ta₄₅Te₅₅ oxide", "nominal_atomic_percent": {"O": 68.99, "Ta": 13.95, "Te": 17.05}, "how_its_cells_were_made": "The learned potential PET-MAD-S 1.6 cooled 6 melts of about 100 atoms (starting temperature 3700 to 4400 K) at 82 to 97 K/ps, with its pressure corrected to DFT's, to 45% of their starting temperature, and then to 300 K in a few ps. VASP, in r²SCAN+rVV10 without spin, then relaxed each glass's atoms and volume at 0 K. Springs kept the hot anions from pairing. So fast a quench leaves more disorder than a real glass has, and the composition may really crystallise or unmix.", "cell": "Number 5 of 6. One cell's values scatter about the glass's.", "atoms_in_the_cell": {"O": 69, "Ta": 14, "Te": 17}, "structure": {"method": "A learned potential's quench, last relaxed in r²SCAN+rVV10 by our DFT code.", "cubic_cell_side_angstrom": 11.714, "positions_angstrom": {"O": [[11.23, 5.14, 6.95], [10.37, 8.39, 11.18], [7.35, 3.98, 1.48], [1.96, 0.57, 10.85], [10.94, 6.22, 2.05], [2.78, 1.69, 8.35], [5.67, 6.93, 8.19], [6.9, 0.56, 8.71], [4.84, 10.15, 11.33], [7.88, 11.42, 3.31], [1.51, 4.84, 2.27], [9.24, 10.6, 0.94], [2.25, 6.29, 8.76], [7.44, 7.32, 3.25], [11.71, 7.52, 9.2], [7.93, 11.46, 6.02], [1.93, 11.01, 7.45], [3.96, 10.98, 5.52], [1.74, 1.81, 2.71], [5.55, 5.47, 0.2], [9.46, 4.18, 0.18], [10.92, 7.08, 4.49], [4.76, 1.03, 10.58], [9.49, 6.88, 8.09], [11.07, 3.2, 2.09], [2.71, 10.09, 1.12], [8.67, 1.61, 1.36], [0.06, 10.01, 8.97], [4.87, 1.68, 6.63], [2.46, 1.37, 5.63], [11.46, 3.11, 4.79], [9.65, 11.37, 8.2], [6.5, 9.35, 9.4], [2.26, 3.98, 4.57], [2.72, 5.86, 0.29], [6.93, 5.15, 6.79], [5.94, 7.41, 5.49], [6.52, 9.97, 1.59], [0.97, 7.1, 6.74], [4.46, 3.37, 1.72], [10.67, 8.79, 6.96], [8.74, 2.38, 8.93], [7.49, 2.43, 6.49], [8.65, 9.11, 4.81], [2.79, 2.95, 10.98], [9.0, 2.37, 3.86], [0.09, 5.41, 11.15], [3.93, 3.98, 6.93], [2.25, 8.62, 10.39], [5.35, 3.64, 4.89], [5.9, 3.21, 8.71], [4.39, 10.91, 2.84], [0.18, 1.07, 8.75], [9.12, 4.9, 3.27], [4.54, 11.02, 8.43], [4.84, 8.27, 3.08], [5.99, 1.06, 1.54], [8.56, 6.53, 1.11], [4.24, 1.61, 3.85], [7.64, 4.48, 10.14], [9.96, 1.65, 6.46], [1.03, 3.92, 8.8], [7.23, 7.03, 10.61], [4.48, 7.77, 0.71], [9.74, 8.47, 2.3], [1.14, 7.96, 1.14], [8.83, 6.52, 5.53], [7.21, 11.55, 11.17], [11.58, 2.68, 10.83]], "Ta": [[9.4, 6.78, 3.32], [5.98, 3.48, 6.78], [10.61, 6.94, 6.38], [5.76, 11.12, 9.98], [7.69, 11.65, 1.31], [9.21, 3.28, 2.09], [4.66, 9.55, 1.48], [3.59, 0.32, 7.19], [8.41, 0.85, 7.56], [1.51, 2.18, 9.63], [0.75, 6.08, 1.06], [7.49, 5.36, 0.13], [0.92, 3.3, 3.24], [3.57, 2.97, 5.39]], "Te": [[5.75, 2.52, 2.72], [1.29, 9.51, 0.05], [7.26, 7.0, 6.86], [10.13, 8.63, 8.92], [4.18, 5.99, 1.4], [1.46, 5.15, 7.33], [8.9, 8.68, 0.62], [0.02, 11.34, 7.58], [7.16, 2.61, 9.95], [9.68, 3.22, 5.44], [10.62, 4.17, 10.35], [3.09, 0.0, 3.99], [5.64, 7.72, 9.89], [3.39, 1.38, 0.14], [9.08, 10.89, 4.63], [1.68, 8.13, 8.49], [6.41, 8.66, 4.08]]}}, "density": {"method": "The volume that VASP's r²SCAN+rVV10 gave after the learned potential's quench.", "known_error": "It was 4% from the measured density (root mean square) in 45 oxide glasses and dense films.", "g_per_cm3": 6.0}, "thermal_conductivity": {"method": "Calculated by the harmonic theory of Allen and Feldman, in r²SCAN+rVV10 without spin, by our plane-wave PAW DFT code. That relaxed the cell's atoms again at its volume, to 0.003 eV/Å, and found its force constants by perturbation theory, at 500 eV and Γ. They were interpolated to 4×4×4 wavevectors, with the long-ranged forces of the Born charges. A mode's diffusivity sums its couplings to the others by the heat flux, and we gave that sum's delta function a Gaussian's standard deviation of 1 meV, which is four spacings of the lower half of the modes. The modes have Bose–Einstein statistics, and the structure is frozen at every temperature. Anharmonicity, the long free paths of sound waves, any electrons' heat and a film's interfaces are left out.", "known_error": "It usually reads low, and it failed its check on films. For about 55 bulk oxide glasses at room temperature, it gave a median 0.8 of the measured value, and 0.65 to 1.1 for eight in ten. About a quarter of those were measured as diffusivities, which we multiplied by our own heat capacities. For 19 oxide and nitride films the median was 0.8 too, but that range was 0.5 to 1.6, and it predicted the changes between one laboratory's films no better than assuming none. In–Zn and In–Ga–Zn oxides read 0.45 to 0.75, and no oxide of Hf or Zr could be checked. Other temperatures are nearly unchecked, and the cold values can be much lower still, as Si₃N₄'s was at 100 K.", "at_300_k_w_per_m_k": 0.534, "along_x_y_and_z_at_300_k_w_per_m_k": [0.523, 0.531, 0.55], "by_temperature_w_per_m_k": {"100 K": 0.297, "150 K": 0.389, "200 K": 0.454, "250 K": 0.501, "300 K": 0.534, "400 K": 0.577, "500 K": 0.602, "600 K": 0.617}}, "dielectric_response": {"method": "Perturbation theory in r²SCAN+rVV10 by our DFT code, on a shifted 2×2×2 mesh, with the ions' part from the harmonic modes at Γ. One soft mode can dominate that part in a cell.", "known_error": "These weren't themselves checked against measurements. In 356 oxide cells both constants were a median 2% above those of a method in VASP, whose static constant erred by about 25% against measured oxides. That one was 1.6 to 1.8 times too high for five of nine films with much La or Zr, and only 0.4 to 0.6 of the four highest measured constants, those of Nb₂O₅, SrTa₂O₆, LaLuO₃ and a bismuth borate.", "electronic_dielectric_constant": 4.11, "static_dielectric_constant": 18.9, "mean_born_charges_e": {"O": -2.34, "Ta": 6.45, "Te": 4.17}}, "run_times": ["r²SCAN+rVV10 relaxation, perturbation theory with a field and Allen–Feldman sums in our DFT code (100 atoms): 729 s on 16 vCPUs (AMD EPYC)."]}